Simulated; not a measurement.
{"formula": "Li5AlO4", "space_group": "Pbca", "property": "point defect", "of": {"defect": "interstitial H"}, "method": {"name": "HSE06 supercell at one k-point, with the atoms held where r²SCAN left them after a search in PBEsol, and corrected for its size", "program": "VASP 6.6.1, with our DFT code for the band gap and the permittivities, and pydefect 0.10.1 for the correction", "known_error": "Hydrogen's levels were 0.09 eV from measured ones on average in eight semiconductors, though in wide gaps it came out deep where a shallow state is also seen."}, "notes": ["Charges from +1 to −1 were calculated, in a supercell of 80 atoms whose images lie 8.9 Å apart. There, at one mean-value k-point, away from Γ, VASP relaxed eleven defect structures with PBEsol, and then, with r²SCAN, the best at each charge that the defect held. A relaxation stops, often at its first step in the second functional, once it is predicted to gain under 4 meV more in the first or 8 meV in the second, and that gain is counted. One that runs out of steps may have up to 50 meV left. The size correction (after Kumagai and Oba) uses a static permittivity of 6.5 to 7.0 by axis.", "Only its likeliest places were calculated, so a lower one may have been missed. Only the nearest neighbours are listed, so longer bonds may be left out.", "The remaining notes are on the crystal's structure and ground state.", "The gap in r²SCAN is typically 20 to 30% too narrow, by our tests."], "caution": "Some of these results are doubtful; see the notes after them.", "values": {"host_band_gap_eV": 6.63, "stable_charges": [1, -1], "transition_levels": [{"charges": "+1/-1", "above_valence_band_eV": 4.2, "below_conduction_band_eV": 2.43}]}, "structure": {"cell": {"a": 8.909, "b": 9.066, "c": 9.032}, "sites": [["Li", "8c", 0.0992, 0.1445, 0.1269], ["Li", "8c", 0.1026, 0.6589, 0.8816], ["Li", "8c", 0.1315, 0.621, 0.1466], ["Li", "8c", 0.1384, 0.1018, 0.3856], ["Li", "8c", 0.1669, 0.6196, 0.6058], ["Al", "8c", 0.1162, 0.123, 0.8559], ["O", "8c", 0.0005, 0.2425, 0.9632], ["O", "8c", 0.0061, 0.5104, 0.7474], ["O", "8c", 0.2321, 0.243, 0.7519], ["O", "8c", 0.2387, 0.038, 0.9855]], "relaxed_in": "r²SCAN", "starting_structure": "a calculated one from the Materials Project"}, "ground_state": {"method": "r²SCAN", "program": "our DFT code", "energy_above_hull_meV_per_atom": 0, "magnetic_order": "none"}, "notes_on_the_results": {"notes": ["VASP then ran HSE06 on three of the defect's structures and on the perfect cell, with the atoms held. Those are the states that were stable in r²SCAN or might become so, and the hybrid hasn't tested any other charge. The valence-band top is the perfect cell's highest level, moved by r²SCAN's step from its k-point to the true top, and the gap of 6.6 eV is HSE06's by our DFT code.", "As the Fermi level rises through the gap, the defect's charge goes from +1 to −1. (+1/−1) lies 4.20 eV above the valence-band top and 2.43 eV below the conduction-band bottom. It takes more than one electron at once (negative U), and there the charge 0 lies 1.20 eV higher.", "Counting from the valence-band top, the study from r²SCAN's energies, in the same gap, has (+1/−1) at 4.13 eV.", "At a charge of +1, it has 1 O at 0.97 Å. At a charge of −1, it has 3 Li at 1.68 to 1.77 Å and 1 Al at 1.71 Å.", "HSE06 often makes so wide a gap too narrow, by a few tenths of an eV or, in the widest, by over 2 eV, so levels may lie further from one edge or both than is given, and one just inside the true gap may be missed."]}, "run_times": {"this_property": ["Our DFT code, r²SCAN single point (80 atoms, 3×3×3 k-mesh): 9 s on 16 vCPUs (AMD EPYC).", "Our DFT code, HSE06 single point (80 atoms, 8 k-points): 1.8 min on 32 vCPUs (AMD EPYC).", "Our DFT code, r²SCAN single point with band energies (80 atoms, 36 k-points, bands at 4 k-points): 13 s on 16 vCPUs (AMD EPYC).", "Our DFT code, r²SCAN DFPT Γ-point phonons, permittivity and Born charges with their ground state (80 atoms, 3×3×3 k-mesh, further k-points of its own for the field's response): 3.8 min on 16 vCPUs (AMD EPYC).", "pydefect, finite-size charge corrections, 13 runs: 2 to 4 s each on 4 vCPUs, summing to 30 s.", "Its runs, timed or not, include those on the perfect crystal, and the semilocal search for the defect's structures."]}}